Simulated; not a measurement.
{"film": "amorphous In–Ga oxide (In:Ga = 1:2)", "defect": "one added H", "method": "Plane-wave PAW DFT in VASP 6.6.1, with the potentials In_d, Ga_d_GW, Zn, O and H, at 450 eV, in a periodic amorphous cell of about 72 metal atoms, made self-consistent at the one k-point (¼, ¼, ¼). Each run begins with a rough one in PBEsol, which in a charged cell gives a BRMIX warning, as it starts from neutral atoms. Every run is a single point at a structure that r²SCAN relaxed in our DFT code, in a cell that a learned potential had quenched. A defect's structure is a minimum from a search about one site. It needn't be the lowest there, nor its charge the stable one. The cell has one defect for about 100 O, and a uniform background cancels any charge. Its O are matched to the perfect film's by the least movement, which also names any vacant site, and a distance from the defect is from the nearest of that site and its H. r²SCAN and LAK are meta-GGAs, and HSE06 is a screened hybrid. A quadrupole coupling, as NMR sees it, is C_Q = eQV_zz/h, where V_zz is the largest principal value in size of the electric field gradient at the nucleus, with the atoms at rest and no spin. η is that tensor's asymmetry, from 0 to 1, and near 1 the sign of C_Q means little. Q is 2.85783 for ²H, −25.58 for ¹⁷O, 772 for ¹¹⁵In, 107 for ⁷¹Ga and 122 for ⁶⁷Zn, in mb (Pyykkö, Mol. Phys. 116, 1328, 2018), the last good to 8%. The cores are frozen, so their polarisation is left out. The atoms described are any H, any hydroxyl's O, the nearest metal to any H on metal and, where electrons are trapped, the nearby metal or pair of metals whose spheres gain most s electrons in r²SCAN. Beside an H, those must also match the metals that hold the electrons in our DFT code. If that leaves no O or no metal, the most changed one is added, which is that within 4 Å whose 1s level the defect moves most, up or down. In, Ga and Zn count as bonded to O within 2.65, 2.35 and 2.5 Å, and to H within 2.45, 2.2 and 2.25, and H to O within 1.3.", "film's_making": "The film is modelled by 8 cubic, periodic and stoichiometric cells of 180 atoms, with no surface and no hydrogen of their own. A learned potential cooled each from a melt, at 10 K/ps from 1,900 to 700 K, at no pressure. r²SCAN relaxed the cells to zero pressure, though a cube keeps a shear stress of about 1 GPa, and aged them: it put a vacancy (neutral, and +2) or a proton at each O, or a hydride beside each metal atom, relaxed, undid that and relaxed again, and kept any form that was over 0.04 eV lower with no O–O or metal–metal bond. A wider search can still find lower ones. A sputtered or ALD film isn't made so, and its structure may differ.", "known_errors": "Against PySCF's r²SCAN with all electrons in 11 small molecules, the gradients at In, Ga and Zn were on average 10 to 12% too small with the usual potentials, and 2 to 4% with semicore ones, which free the next s and p shells. With either they were about 4% too small at O, and 3% too large at H. In four cells of amorphous InGaZnO₄, semicore potentials raised In's by 10%, Ga's by 9% and Zn's by 4%. No value here is corrected for that. In five defects' cells with the usual potentials, a cutoff of 600 eV or four k-points moved an element's in r²SCAN by under 1% on average. No larger cell was tried, and no second code has repeated a film.", "lab_check": "Against seven measured couplings of Zn, Ga and O in crystalline oxides and hydroxides, r²SCAN's median miss was 20%, which misses our bar of 15%, LAK's 20% and HSE06's 18%. r²SCAN's were 20 to 26% too small at three Ga, 43% at the one Zn, and up to 17% too large at three O. With semicore potentials, which we tried afterwards, its median miss was 18%. We found none at In or H, or in a film.", "series": "Quadrupole couplings: added H atoms in amorphous In–Ga oxide (In:Ga = 1:2)", "cell": {"name": "cell 4, site 93", "atoms_with_no_defect": "In24 Ga48 O108", "side_Å": 13.1, "film's_density_g/cm³": 5.82}, "charge": "−1", "hydrogen_is": "a hydroxyl", "atoms_within_4_Å_of_the_defect_or_described_below,_by_their_numbers_in_this_cell,_xyz_in_Å": "H 180: 0.00 0.00 0.00; O 146: 0.93 0.19 -0.21; O 170: -1.54 0.10 1.21; Ga 67: 1.66 -0.84 -1.63; Ga 43: 1.91 1.53 0.80; O 114: 0.56 -2.36 1.01; In 6: -0.97 2.23 1.48; O 135: 0.60 2.84 0.16; In 7: -0.71 -1.45 2.52; In 4: -0.68 -1.37 -2.64; O 110: -2.61 -0.83 -1.40; O 93: 0.94 1.63 2.47; Ga 59: -3.08 -0.48 0.37; Ga 35: 2.35 -1.70 1.26; O 142: 2.79 0.04 1.71; O 130: 2.98 -1.75 -0.58; O 151: 0.27 2.33 -2.74; O 156: 3.11 1.89 -0.52; O 154: 2.62 0.24 -2.84; O 76: 1.13 -1.32 3.47", "about_this_form": ["A wider search in r²SCAN has since found a lower form at this site and charge.", "Its H is bonded as at charge +1, and metals nearby trap the two further electrons. Except in Ga-rich films with no In, such forms nearly always lie over their site's form at +1 in HSE06, even with the Fermi level at the conduction edge.", "The film doesn't go back once this defect is undone, so its changes include a lasting rearrangement."], "nuclei": [{"nucleus": "²H of atom 180", "is": "a hydroxyl's H", "neighbours_(and_how_many_O_each_metal_has)": "nearest O at 0.973 and 1.96 Å; its O has Ga at 1.90 Å (3 O), Ga at 1.94 Å (5 O)", "C_Q_MHz": {"r²SCAN": 0.263, "LAK": 0.263, "HSE06": 0.265}, "η": {"r²SCAN": 0.1, "LAK": 0.1, "HSE06": 0.09}}, {"nucleus": "¹⁷O of atom 146", "is": "a hydroxyl's O", "neighbours_(and_how_many_O_each_metal_has)": "Ga at 1.90 Å (3 O), Ga at 1.94 Å (5 O); H at 0.973 Å", "from_the_defect_Å": 0.97, "in_the_perfect_film": "Ga at 1.77 Å (4 O), In at 2.01 Å (5 O)", "moved_from_there_Å": 1.23, "in_the_perfect_film_in_r²SCAN": {"C_Q_MHz": -6.23, "η": 0.58}, "C_Q_MHz": {"r²SCAN": 6.98, "LAK": -7.07, "HSE06": 7.1}, "η": {"r²SCAN": 0.96, "LAK": 0.93, "HSE06": 0.94}}, {"nucleus": "¹¹⁵In of atom 4", "is": "a metal with a share of the trapped electrons", "neighbours": "O at 2.06, 2.12, 2.36 and 2.36 Å; nearest metal Ga at 2.60 Å", "from_the_defect_Å": 3.05, "in_the_perfect_film": "O at 2.01, 2.10, 2.11, 2.25 and 2.26 Å; nearest metal Ga at 3.27 Å", "moved_from_there_Å": 0.17, "s_electrons_gained_in_r²SCAN": 0.15, "in_the_perfect_film_in_r²SCAN": {"C_Q_MHz": -282, "η": 0.76}, "C_Q_MHz": {"r²SCAN": -416, "LAK": -422, "HSE06": -443}, "η": {"r²SCAN": 0.85, "LAK": 0.82, "HSE06": 0.83}}, {"nucleus": "⁷¹Ga of atom 67", "is": "a metal with a share of the trapped electrons", "neighbours": "O at 1.88, 1.90 and 1.92 Å; nearest metal In at 2.60 Å", "from_the_defect_Å": 2.47, "in_the_perfect_film": "O at 1.77, 1.84, 1.88 and 1.94 Å; nearest metal Ga at 2.86 Å", "moved_from_there_Å": 0.96, "s_electrons_gained_in_r²SCAN": 0.07, "in_the_perfect_film_in_r²SCAN": {"C_Q_MHz": 22.5, "η": 0.89}, "C_Q_MHz": {"r²SCAN": 17.1, "LAK": 17.7, "HSE06": 17.8}, "η": {"r²SCAN": 0.9, "LAK": 0.99, "HSE06": 0.91}}], "other_atoms_within_4_Å": {"columns": "the atom (and its neighbours), its distance from the defect in Å, C_Q in MHz in the perfect film in r²SCAN, the same here in r²SCAN, LAK and HSE06, and η here in r²SCAN", "rows": ["O 170 (In2Ga) 1.96 6.60 5.41 5.08 5.64 0.44", "Ga 43 (5 O) 2.57 9.2 26.6 26.8 27.3 0.56", "O 114 (InGa2) 2.63 6.14 5.45 5.16 5.63 0.49", "In 6 (6 O, was 5 O) 2.85 -195 194 191 201 0.82", "O 135 (InGa2) 2.91 5.58 5.56 5.25 5.72 0.80", "In 7 (5 O) 2.99 168 201 200 209 0.46", "O 110 (In2Ga2) 3.08 2.02 1.72 1.62 1.85 0.75", "O 93 (InGa3) 3.11 1.69 2.66 2.44 2.88 0.39", "Ga 59 (4 O) 3.14 11.7 13.6 13.8 14.1 0.43", "Ga 35 (4 O) 3.16 15.2 16.9 17.1 17.6 0.29", "O 142 (Ga3) 3.27 4.63 -3.26 -3.12 -3.35 0.62", "O 130 (Ga3) 3.50 5.39 5.77 5.36 5.99 0.65", "O 151 (In2Ga) 3.61 6.12 6.11 5.75 6.32 0.51", "O 156 (In2Ga, was In2Ga2) 3.68 -2.85 4.94 4.55 5.21 0.32", "O 154 (InGa2) 3.87 4.89 6.29 5.88 6.53 0.28", "O 76 (InGa2) 3.89 5.43 4.45 4.23 4.62 0.33"]}, "run_times": ["r²SCAN ground state, with core levels and field gradients, in VASP, 2 runs (180 to 181 atoms): 738 to 912 s each on 16 vCPUs (AMD EPYC, Intel Xeon).", "LAK ground state, with core levels and field gradients, in VASP (181 atoms): 893 s on 16 vCPUs (Intel Xeon).", "HSE06 ground state, with core levels and field gradients, in VASP (181 atoms): 3,388 s on 16 vCPUs (AMD EPYC)."]}